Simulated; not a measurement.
{"guest": "In", "face": "Mo(321)", "about": "In in place of Mo, from the face inwards. That bears on whether it gathers at the face of a growing film of Mo, or is buried in it. The face was cut from the crystal with a = 3.15 Å. It has narrow (110) terraces, between close-packed steps.", "method": "Plane-wave PAW DFT in VASP 6.6.1, with its usual datasets at 450 eV. rev-vdW-DF2 made the structures, from the proposals of the learned potential PET-MAD. RPBE, BEEF-vdW and r²SCAN+rVV10 are single points on those, with all lengths scaled to each one's own lattice. The face is an ideal one, in a small cell with no other defect, and energies are electronic unless they say otherwise. The slab is Mo39, 9.9 Å thick with its lowest 12 atoms held, in a cell of 0.56 nm² by 23.6 Å. Its k-mesh is 3×3 for structures and 4×5 shifted for energies, which are extrapolated from a Gaussian smearing of 0.2 eV, and have a dipole correction. The slab's runs have no spin, and each state was tested for a magnet from one start in rev-vdW-DF2. Against rev-vdW-DF2's, lengths are +0.9% in RPBE, +0.6% in BEEF-vdW, +0.0% in r²SCAN+rVV10. The guest is counted from InH3 less 3/2 H2, in the gas, and the atom that it replaces from solid Mo.", "search": "One Mo atom was replaced in each of 4 of its planes. At each site, PET-MAD relaxed 32 starts up to 1.5 Å off the site, and DFT the lowest one or two that stayed within 2.4 Å of it and left the other atoms on theirs. Any structure in which whole planes of the film had slid was set aside, even if lower, since these values are for the unfaulted film. The guest may be lower between the atoms, on top of the face, or where a neighbour has filled the site, none of which is sought here, and nor is any barrier.", "known_errors": ["Our check against measurements, mostly quoted ones, had only lone atoms in pure metals, with no halogen and only two on a lattice site. It added the interstitials' zero-point energies. For the deepest H's energy against the enthalpy of solution in the bulk, in 14 cases (H), rev-vdW-DF2 was off by a mean 0.11 eV (24% of their mean size), and by 21% in the changes between them, which met our mark. The first figure is 42% in RPBE, 52% in BEEF-vdW and 23% in r²SCAN+rVV10. For the face's state against the deepest, beside the enthalpy of segregation, in 15 cases (C, S, Si and H), rev-vdW-DF2 was off by a mean 0.29 eV (23% of their mean size), and by 56% in the changes between them, which missed our mark. The first figure is 25% in RPBE, 25% in BEEF-vdW and 30% in r²SCAN+rVV10. Those on a lattice site were off by 0.70 eV (50%) and 0.75 eV (79%), against measurements that we had marked beforehand as weak.", "In random samples, the differences between a case's states and tops moved by a mean 0.01 eV (1% of their mean size) and at most 0.10 eV, in 174 cases, with two more k-points each way in rev-vdW-DF2. Lone atoms' formation energies then moved by a mean 0.01 eV (1% of their mean size) and at most 0.14 eV, in 171 cases. The Bader charges' grid wasn't tested.", "Our DFT code, a second code with its own datasets, differed on the energies between states and tops by a mean 0.02 eV (1% of their mean size) and at most 0.14 eV, in 122 cases, and in r²SCAN+rVV10 by a mean 0.02 eV (1% of their mean size) and at most 0.15 eV, in 122 cases. It didn't repeat the formation energies.", "On lattice sites, a larger slab moved those differences in rev-vdW-DF2 by a mean 0.11 eV (13% of their mean size) and at most 0.53 eV, in 18 cases, and the formation energies by a mean 0.09 eV (5% of their mean size) and at most 0.59 eV, in 20 cases.", "Between the atoms, a larger slab moved those differences in rev-vdW-DF2 by a mean 0.08 eV (4% of their mean size) and at most 0.37 eV, in 9 cases, and the formation energies by a mean 0.05 eV (4% of their mean size) and at most 0.20 eV, in 9 cases.", "With three times the starts, on the same potential, 1 of 119 states and 1 of 15 tops were new or over 0.05 eV lower."], "sites": [{"site_under_the_outermost_atoms_Å": 0.0, "the_guest_lies": "in the site", "formation_energy_eV": {"rev-vdW-DF2": -3.48, "RPBE": -2.95, "BEEF-vdW": -3.32, "r²SCAN+rVV10": -3.57, "range": "0.62 eV, 19% of their mean size", "signs": "agree"}, "energy_over_that_at_4.0_Å_eV": {"rev-vdW-DF2": -2.41, "RPBE": -2.37, "BEEF-vdW": -2.4, "r²SCAN+rVV10": -2.41, "range": "0.04 eV, 2% of their mean size", "signs": "agree"}, "in_rev-vdW-DF2": {"move_off_the_site_Å": 0.51, "height_over_the_clean_face's_outermost_atoms_Å": 0.5, "nearest_neighbours_Å": {"Mo": [2.84, 2.87, 2.95, 3.0, 3.02, 3.19, 3.26, 3.42]}, "bader_charge_e": -0.08, "largest_move_of_a_film_atom_Å": 0.13, "it_and_its_neighbours_Å": "In 0.00 0.00 0.50; Mo -2.79 -0.08 -0.02; Mo 2.82 -0.12 -0.03; Mo 1.02 1.93 -1.49; Mo 0.99 -2.54 -0.76; Mo -0.82 -0.56 -2.35; Mo -1.74 1.84 -1.44; Mo -1.77 -2.45 -0.73; Mo 1.88 -0.54 -2.31"}}, {"site_under_the_outermost_atoms_Å": 0.7, "the_guest_lies": "in the site", "formation_energy_eV": {"rev-vdW-DF2": -3.12, "RPBE": -2.6, "BEEF-vdW": -2.94, "r²SCAN+rVV10": -3.18, "range": "0.58 eV, 20% of their mean size", "signs": "agree"}, "energy_over_that_at_4.0_Å_eV": {"rev-vdW-DF2": -2.05, "RPBE": -2.02, "BEEF-vdW": -2.02, "r²SCAN+rVV10": -2.02, "range": "0.03 eV, 1% of their mean size", "signs": "agree"}, "in_rev-vdW-DF2": {"move_off_the_site_Å": 0.73, "height_over_the_clean_face's_outermost_atoms_Å": -0.04, "nearest_neighbours_Å": {"Mo": [2.84, 2.87, 2.88, 2.89, 3.12, 3.13, 3.24, 3.29]}, "bader_charge_e": -0.03, "largest_move_of_a_film_atom_Å": 0.13, "it_and_its_neighbours_Å": "In 0.00 0.00 -0.04; Mo 1.00 -2.22 -1.50; Mo -2.77 0.26 -0.76; Mo -0.93 2.73 -0.01; Mo 2.79 0.19 -0.76; Mo -1.76 -2.16 -1.45; Mo 1.83 2.54 -0.02; Mo -0.82 -0.27 -3.17; Mo 0.99 2.16 -2.31"}}, {"site_under_the_outermost_atoms_Å": 2.3, "the_guest_lies": "in the site", "formation_energy_eV": {"rev-vdW-DF2": -0.82, "RPBE": -0.33, "BEEF-vdW": -0.7, "r²SCAN+rVV10": -0.9, "range": "0.57 eV, 83% of their mean size", "signs": "agree"}, "energy_over_that_at_4.0_Å_eV": {"rev-vdW-DF2": 0.24, "RPBE": 0.25, "BEEF-vdW": 0.23, "r²SCAN+rVV10": 0.26, "range": "0.03 eV, 12% of their mean size", "signs": "agree"}, "in_rev-vdW-DF2": {"move_off_the_site_Å": 0.03, "height_over_the_clean_face's_outermost_atoms_Å": -2.32, "nearest_neighbours_Å": {"Mo": [2.78, 2.79, 2.79, 2.79, 2.8, 2.81, 2.81, 2.83, 3.01, 3.02, 3.09, 3.12, 3.13, 3.14]}, "bader_charge_e": 0.05, "largest_move_of_a_film_atom_Å": 0.32, "it_and_its_neighbours_Å": "In 0.00 0.00 -2.32; Mo -2.78 -0.02 -2.31; Mo 2.79 -0.03 -2.32; Mo 0.94 1.99 -4.04; Mo 1.10 0.51 0.19; Mo 0.94 -2.50 -3.17; Mo -0.98 2.46 -1.39; Mo -0.96 -0.53 -4.91; Mo -1.06 -2.05 -0.69; Mo -1.88 0.43 -0.01; Mo 1.72 -1.92 -0.74; Mo 1.79 2.34 -1.39; Mo -1.82 1.92 -3.98; Mo -1.80 -2.44 -3.12; Mo 1.80 -0.51 -4.84"}}, {"site_under_the_outermost_atoms_Å": 4.0, "the_guest_lies": "in the site", "formation_energy_eV": {"rev-vdW-DF2": -1.07, "RPBE": -0.58, "BEEF-vdW": -0.92, "r²SCAN+rVV10": -1.16, "range": "0.58 eV, 62% of their mean size", "signs": "agree"}, "in_rev-vdW-DF2": {"move_off_the_site_Å": 0.02, "height_over_the_clean_face's_outermost_atoms_Å": -3.99, "nearest_neighbours_Å": {"Mo": [2.79, 2.79, 2.8, 2.8, 2.8, 2.81, 2.84, 2.84, 3.13, 3.14, 3.14, 3.15, 3.16, 3.18]}, "bader_charge_e": -0.06, "largest_move_of_a_film_atom_Å": 0.11, "it_and_its_neighbours_Å": "In 0.00 0.00 -3.99; Mo 0.92 2.00 -5.72; Mo 0.92 -2.49 -4.87; Mo 2.80 0.01 -3.97; Mo -2.80 0.01 -3.98; Mo -0.92 2.49 -3.09; Mo -0.93 -2.00 -2.25; Mo -0.96 -0.51 -6.61; Mo 0.91 0.51 -1.35; Mo -1.82 -2.41 -4.83; Mo 1.81 2.41 -3.13; Mo -1.84 1.92 -5.68; Mo 1.82 -1.93 -2.30; Mo 1.78 -0.49 -6.55; Mo -1.84 0.48 -1.45"}}], "doubts": ["Some of these results are doubtful; see the notes after them."], "notes_on_the_results": {"doubts": ["The state at 0.7 Å may be a magnet, as its test with spin gave no usable energy."]}, "run_times": ["rev-vdW-DF2 single points on a crystal at several volumes in VASP (1 atoms): 353 s on 16 vCPUs (AMD EPYC).", "RPBE single points on a crystal at several volumes in VASP (1 atoms): 25 s on 16 vCPUs (AMD EPYC).", "BEEF-vdW single points on a crystal at several volumes in VASP (1 atoms): 420 s on 16 vCPUs (AMD EPYC).", "r²SCAN+rVV10 single points on a crystal at several volumes in VASP (1 atoms): 94 s on 16 vCPUs (AMD EPYC).", "a search with the learned potential PET-MAD, 5 runs (39 atoms): 35 to 47 s each on 16 vCPUs (AMD EPYC).", "rev-vdW-DF2 relaxation of a slab in VASP, with the learned potential PET-MAD choosing the steps, 6 runs (39 atoms): 403 to 758 s each on 16 vCPUs (AMD EPYC, Intel Xeon).", "rev-vdW-DF2 single point on a slab in VASP, with Bader's charges by critic2, 5 runs (39 atoms): 370 to 701 s each on 16 vCPUs (AMD EPYC, Intel Xeon).", "RPBE, BEEF-vdW and r²SCAN+rVV10 single points on a slab in VASP, 5 runs (39 atoms): 2,019 to 3,347 s each on 16 vCPUs (AMD EPYC).", "rev-vdW-DF2 test for spin in VASP, 5 runs (39 atoms): 1,021 to 6,961 s each on 16 vCPUs (AMD EPYC).", "rev-vdW-DF2 relaxation of a molecule, and its single points in four functionals, in VASP, 2 runs (2 to 4 atoms): 132 to 344 s each on 16 vCPUs (AMD EPYC)."]}